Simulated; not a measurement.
{"formula": "Mg2In2Se5", "space_group": "P-3m1", "property": "point defect", "of": {"defect": "Li on Mg's site"}, "method": {"name": "DD-RSH-CAM supercell at one k-point, with the atoms held where r²SCAN+rVV10 left them after a search in PBEsol, and corrected for its size", "program": "VASP 6.6.1, with our DFT code for the band gap and the permittivities, and pydefect 0.10.1 for the correction", "known_error": "Four deep acceptors' levels were 0.4 to 1.2 eV deeper than measured."}, "notes": ["Charges from +1 to −1 were calculated, in a supercell of 63 atoms whose images lie 10.6 Å apart. There, at one mean-value k-point, away from Γ, VASP relaxed ten defect structures with PBEsol, and then, with r²SCAN+rVV10, the best at each charge that the defect held. A relaxation stops, often at its first step in the second functional, once it is predicted to gain under 4 meV more in the first or 8 meV in the second, and that gain is counted. One that runs out of steps may have up to 50 meV left. The size correction (after Kumagai and Oba) uses a static permittivity of 9.0 to 13.5 by axis.", "VASP then ran DD-RSH-CAM on four of the defect's structures and on the perfect cell, with the atoms held. Those are the states that were stable in r²SCAN or might become so, and the hybrid hasn't tested any other charge. The valence-band top is the perfect cell's highest level, moved by r²SCAN's step from its k-point to the true top, and the gap of 1.9 eV is DD-RSH-CAM's by our DFT code. DD-RSH-CAM's share of exact exchange falls from 100% at short range to 16% at long range, which is the inverse of the crystal's electronic permittivity, and is half way between at 0.4 Å.", "This Li has no valence electron left to give once the defect's charge is −1, so at +1 the further holes are on the host's atoms. Only the nearest neighbours are listed, so longer bonds may be left out."], "caution": "Some of these results are doubtful; see the notes after them.", "values": {"host_band_gap_eV": 1.87, "stable_charges": [1, -1], "transition_levels": [{"charges": "+1/-1", "above_valence_band_eV": 0.69, "below_conduction_band_eV": 1.18}]}, "structure": {"cell": {"a": 4.021, "c": 16.431}, "sites": [["Mg", "2d", "1/3", "2/3", 0.0957], ["In", "2d", "1/3", "2/3", 0.6714], ["Se", "1a", 0, 0, 0], ["Se", "2d", "1/3", "2/3", 0.404], ["Se", "2d", "1/3", "2/3", 0.8233]], "relaxed_in": "r²SCAN+rVV10", "starting_structure": "a calculated one, made by putting other elements into a structure from the Materials Project or the Crystallography Open Database and relaxing it with the learned potential PET-OMat"}, "ground_state": {"method": "r²SCAN+rVV10", "program": "our DFT code", "energy_above_hull_meV_per_atom": 11, "magnetic_order": "none"}, "notes_on_the_results": {"notes": ["As the Fermi level rises through the gap, the defect's charge goes from +1 to −1. (+1/−1) lies 0.69 eV above the valence-band top and 1.18 eV below the conduction-band bottom. It takes more than one electron at once (negative U), and there the charge 0 lies 0.18 eV higher.", "Counting from the valence-band top, the study from r²SCAN+rVV10's energies, in HSE06's gap of 1.4 eV, has (+1/0) unsettled at 0.05 eV; (0/−1) at 0.50 eV. That puts (0/−1) 0.95 eV below HSE06's conduction-band bottom. That study's energy at a charge of 0 isn't plain r²SCAN's, whose self-interaction tends to spread a carrier. The trapped hole's energy is taken from its orbital, as calculated in the same structure without that carrier.", "At a charge of −1, it has 6 Se at 2.63 to 2.87 Å, where Mg had 6 Se at 2.68 to 2.80 Å. At a charge of +1, it has 6 Se at 2.60 to 2.92 Å, where Mg had 6 Se at 2.68 to 2.80 Å, and lies 0.5 Å off the site, and 2 Se atoms have moved 0.8 to 0.9 Å off their sites, and two Se have formed a bond of 2.42 Å.", "With self-interaction taken out, the study in r²SCAN traps a hole 0.50 eV from the valence-band top, at a charge of 0. Methods can differ by half an eV or more on such a carrier, even on one structure.", "The remaining notes are on the crystal's structure and ground state.", "At its size, the gap in r²SCAN+rVV10 is typically 20 to 40% too narrow, by our tests, and can be under half the real one."]}, "run_times": {"this_property": ["Our DFT code, r²SCAN DFPT permittivity and Born charges with their ground state (9 atoms, 144 k-points, 288-point k-mesh for the density and further k-points of its own for the field's response): 2.7 min on 4 vCPUs (AMD EPYC 9R45).", "Our DFT code, RPA@r²SCAN dielectric matrix at one q-point with its ground state (9 atoms, 4 k-points, 960 empty bands, 150 eV screening cutoff): 18 s on 16 vCPUs (Intel Xeon).", "Our DFT code, DD-RSH-CAM single point (9 atoms, 98 k-points): 48 s on 16 vCPUs (Intel Xeon).", "Our DFT code, r²SCAN single point, 2 runs (9 atoms): 5 s (72 k-points) and 7 s (225 k-points) on 4 vCPUs.", "Our DFT code, r²SCAN single point with band energies, 2 runs (9 atoms, 72 k-points): 6 s (bands at 4 k-points) and 10 s (bands at 59 k-points) on 4 vCPUs.", "Our DFT code, HSE06 single point (9 atoms, 98 k-points): 62 s on 16 vCPUs (Intel Xeon).", "Our DFT code, r²SCAN single point with band energies (9 atoms, 98 k-points, bands at 4 k-points): 7 s on 4 vCPUs (Intel Xeon 6975P-C).", "Our DFT code, r²SCAN DFPT Γ-point phonons, permittivity and Born charges with their ground state (9 atoms, 144 k-points, 288-point k-mesh for the density and further k-points of its own for the field's response): 3.3 min on 4 vCPUs (AMD EPYC 9R45).", "pydefect, finite-size charge corrections, 18 runs: 2 to 5 s each on 4 vCPUs, summing to 46 s.", "Its runs, timed or not, include those on the perfect crystal, and the semilocal search for the defect's structures."]}}